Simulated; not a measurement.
{"formula": "KAgAmTe3", "space_group": "Cmcm", "property": "electric field gradients and quadrupole couplings", "method": {"name": "r²SCAN+rVV10", "program": "dft", "known_error": "In our tests on 74 crystals, none a known magnet or with a U, 83 quadrupole couplings lay typically 10% from the measured ones, but small ones can be far off, and in four salts with nearly degenerate d orbitals Fe's Mössbauer splittings were mostly 1.6 to 3 times too large."}, "notes": ["The gradients are for atoms at rest. Vzz is the tensor's principal value of largest size. A coupling is the size of eQVzz/h, for the isotope's tabulated quadrupole moment Q (Stone, IAEA, INDC(NDS)-0833, 2021). A site's number counts its element's sites in the structure's order.", "Spin–orbit coupling is left out, which can move the gradients at and beside Am and Te. In our tests it moved some heavy elements' by next to nothing, and Bi's in Bi₂Se₃ by over half.", "The gradients are those of the magnetic state, whose order, uneven filling of the orbitals or slight distortion can give a site a gradient or an asymmetry that the structure's symmetry forbids. Where it makes a site's atoms differ, the largest is given. An NQR line leaves out the hyperfine field of that order, which would split it.", "The remaining notes are on the crystal's structure and ground state.", "Nearly all the compounds of Am from which the hull is built are copies of like elements' compounds, so a missing competing phase is likelier than usual.", "A partly filled 5f shell has several states in r²SCAN, and a calculation can end in one that is up to 0.1 eV per atom above the lowest, with another gap and another ranking of the magnetic orders. In our tests, r²SCAN's volumes for metals with moments on americium ran from 4 to 15% too large. In our tests against measurement, r²SCAN bound trivalent americium too weakly, by about 0.8 eV for each Am atom, and tetravalent by 0.4. So it can make americium divalent where it really isn't.", "The ground state's moments on americium are the spins alone, without the orbital moments that spin–orbit coupling brings. In trivalent americium, the usual kind, the orbital moment cancels the spin, so americium may really have no moment.", "DFT can miss strong correlation in the 5f bands of americium, so the real states at the Fermi level may be quite different.", "r²SCAN+rVV10 can give a metal moments that are too large, or that the real one lacks, and can choose the wrong order."], "caution": "Some of these results are doubtful; see the notes after them.", "values": {"sites": {"K": {"Vzz_1e21_V_per_m2": -0.18, "asymmetry": 0.34, "Vzz_axis": "along a", "isotope": "39K", "quadrupole_coupling_size_MHz": 0.257, "highest_NQR_line_MHz": 0.131}, "Ag": {"Vzz_1e21_V_per_m2": -0.92, "asymmetry": 0.92}, "Am": {"Vzz_1e21_V_per_m2": null}, "Te1": {"Vzz_1e21_V_per_m2": 16.4, "asymmetry": 0.49}, "Te2": {"Vzz_1e21_V_per_m2": 13.1, "asymmetry": 0.24}}}, "structure": {"cell": {"a": 4.471, "b": 15.235, "c": 11.472}, "sites": [["K", "4c", 0, 0.2462, 0.25], ["Ag", "4c", 0, 0.5366, 0.25], ["Am", "4a", 0, 0, 0], ["Te", "4c", 0, 0.9244, 0.25], ["Te", "8f", 0, 0.3634, 0.5499]], "relaxed_in": "r²SCAN+rVV10", "starting_structure": "a guess, made by putting other elements into a structure that a learned potential had relaxed, and scaling its cell"}, "ground_state": {"method": "r²SCAN+rVV10", "program": "dft", "energy_above_hull_meV_per_atom": 54, "magnetic_order": "antiferromagnetic"}, "notes_on_the_results": {"notes": ["In 10²¹ V/m², Vzz comes out as +6.17 (asymmetry 0.35) at Am. That isn't given as a value, since the f shell may be partly filled, and this calculation can't be relied on for which of its orbitals are filled.", "At Ag, Te1 and Te2, a coarser mesh of k-points may change the gradient by up to a quarter, or by 0.04 × 10²¹ V/m² where it is small.", "Where the asymmetry is near 1, Vzz's sign and axis say little."]}, "run_times": {"this_property": ["r²SCAN+rVV10 single point with electric field gradients, 2 runs (24 atoms, spin-polarised): 3.1 min (144 k-points) and 4.8 min (240 k-points) on 16 vCPUs (Intel Xeon)."]}}